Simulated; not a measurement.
{"formula": "Cs2U3TaO12", "space_group": "C2/m", "property": "refractive index and optical absorption", "method": {"name": "r²SCAN+U by independent particles, moved to HSE06's gap, without excitons, local fields, phonons or spin–orbit coupling", "program": "dft", "known_error": "We have no test on magnets, and in our tests on 54 other crystals with direct gaps over 1.2 eV, it missed the refractive index measured below the gap by 3% on average."}, "notes": ["In a magnet one shift for all transitions is crude, and those within an ion's own shell, which colour many such crystals, are missing. With uranium, spin–orbit coupling could lower the edge by anything from almost nothing to about 1.2 eV, and no value from this spectrum is corrected for that. If p, d or f levels of uranium form a band edge, spin–orbit coupling mixes them, which can brighten a weak or forbidden transition, though not one that parity forbids, and can shrink the spread between polarisations. r²SCAN+U misplaces the f levels of uranium, so the transitions from or to them are unreliable.", "Spin–orbit coupling, which is left out, splits a partly filled f shell, and may change the gap and this spectrum markedly.", "The onsets share the error of HSE06's gap. We have no test on such magnets, and in our tests on four magnetic dioxides of actinides HSE06 missed the measured gap by 0.3 eV on average.", "The remaining notes are on the crystal's structure and ground state.", "The ground state's moments on uranium are the spins alone, without the orbital moments that spin–orbit coupling brings. The real moments on uranium, and their order, may be quite different, or they may vanish.", "In our tests on UO₂, CeO₂ and CeF₃, the gap in r²SCAN+U was about 1 to 3 eV too narrow (against the measured gaps in Chen and Kaltsoyannis, J. Phys. Chem. C 126, 11426, 2022; Lukens et al., Chemical Science, 2023; and Itoh et al., Journal of Luminescence, 2009).", "With spin–orbit coupling a gap in r²SCAN+U is usually too narrow, so it needn't be nearer the real one than the gap without.", "r²SCAN+U can choose the wrong magnetic order, or give one to a crystal that really has none.", "With a U, an order of the f orbitals can distort a crystal far more than it really does."], "caution": "Some of these results are doubtful; see the notes after them.", "structure": {"cell": {"a": 13.197, "b": 7.923, "c": 7.645, "beta": 123.48}, "sites": [["Cs", "4i", 0.3711, 0, 0.1286], ["U", "2a", 0, 0, 0], ["U", "4f", 0.25, 0.25, 0.5], ["Ta", "2c", 0, 0, 0.5], ["O", "4i", 0.0615, 0, 0.8019], ["O", "4i", 0.3177, 0, 0.5566], ["O", "8j", 0.1195, 0.1788, 0.5563], ["O", "8j", 0.1326, 0.1971, 0.1878]], "relaxed_in": "r²SCAN+U (U = 1 eV on uranium)", "starting_structure": "a calculated one from the Alexandria database"}, "values": {"refractive_index_at_long_wavelengths": 1.99, "electronic_permittivity": 3.95, "refractive_index_at_589_nm": 2.05, "refractive_index_at_589_nm_by_polarisation": {"along b": 2.04, "perpendicular to the bc plane": 2.04, "along c": 2.05}, "birefringence_at_long_wavelengths": 0.017, "birefringence_at_589_nm": 0.014, "abbe_number": 22, "onset_of_direct_absorption_at_1_per_μm_eV": 4.21, "onset_above_band_gap_eV": 1.35, "onset_of_direct_absorption_at_10_per_μm_eV": 4.43, "direct_absorption_at_589_nm_per_μm": 0, "efficiency_of_an_ideal_solar_cell_0.5_μm_thick_by_direct_absorption_percent": 1.0}, "ground_state": {"method": "r²SCAN+U", "program": "dft", "energy_above_hull_meV_per_atom": 5, "magnetic_order": "antiferromagnetic", "kind_of_order_is_decided_in_this_method": false}, "notes_on_the_results": {"notes": ["Every transition is moved up by 1.42 eV, which makes the least direct gap 2.86 eV, as in HSE06. That is also its band gap.", "The transition across r²SCAN+U's least direct gap is forbidden or nearly so: its Kane energy 2|p|²/m is under 0.01 eV. The first transition at that point whose mean Kane energy is 1 eV or more lies 2.85 eV higher.", "Direct absorption that is under 1 per μm, but can still matter in a thick piece, begins at the least direct gap of 2.86 eV.", "Some polarisation reaches 1 per μm at 2.86 eV, but from 2.95 to 4.18 eV none does, and only at 4.24 eV do they all. The first polarisation lies at 51° from c and the last perpendicular to the ab plane, 16° apart. In between, the strongest absorption falls back to 0.00 per μm, at 3.08 eV.", "Up to 10 eV, the mean ε₂, smoothed by 0.1 eV, has a peak of 4.5 at 7.8 eV.", "Sunlight (AM1.5G) offers 2.7 mA/cm² above the band gap of 2.86 eV, of which a film 500 nm thick on a mirror, with no reflection at its front, absorbs 0.4. With only the radiative loss of a perfect absorber with that gap, a film's efficiency would be 1.0%.", "A weaker band lies below the main absorption, and the onset at 1 per μm may be either's.", "The remaining notes are on the crystal's structure and ground state.", "The crystal's relaxation began in space group R-3m with 18 atoms in the primitive cell, and didn't keep that symmetry.", "The magnetic order is undecided, since the lowest states are too close to rank with confidence. The spins lie 7.6 Å or more apart and hardly couple, so they would be paramagnetic at all but the lowest temperatures.", "The ground state's band edges weren't searched for again with spin–orbit coupling, so its gap with that may be too wide."]}, "run_times": {"this_property": ["HSE06 single point with band energies, 2 runs (36 atoms, 15 k-points, bands at 5 k-points, spin-polarised): 8.2 to 10 min each on 32 vCPUs (Intel Xeon).", "PBEsol+U single point, 2 runs (36 atoms, 4 k-points, spin-polarised): 44 to 74 s each on 4 vCPUs (Intel Xeon).", "PBEsol+U search for the lowest filling of the orbitals (36 atoms, 4 k-points, spin-polarised, light settings): 4.7 min on 4 vCPUs (Intel Xeon).", "r²SCAN+U single point with independent-particle optics, 2 runs (36 atoms, 64 k-points, spin-polarised): 2.6 min (1 k-point for the optics, 131 empty bands) and 46 min (213 empty bands, k·p interpolation between the k-points) on 16 vCPUs.", "Together these used 23 vCPU-hours."]}}